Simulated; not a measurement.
{"material": "amorphous Ge₃₅Te₃₅Se₃₀", "nominal_atomic_percent": {"Ge": 35.0, "Se": 30.0, "Te": 35.0}, "how_its_cells_were_made": "A learned potential (a NEP) cooled 6 melts of about 100 atoms (starting temperature 1200 K) at 0.7 K/ps, under 0.3 GPa, and another, PET-MAD, annealed them. VASP, in r²SCAN+rVV10 without spin, then relaxed each glass's atoms and volume at 0 K. The melts were cooled under a load, which was chosen to bring six trial glasses near their measured densities. So fast a quench leaves more disorder than a real glass has, and the composition may really crystallise or unmix.", "cell": "Number 1 of 6. One cell's values scatter about the glass's.", "atoms_in_the_cell": {"Ge": 35, "Se": 30, "Te": 35}, "structure": {"method": "A learned potential's quench, last relaxed in r²SCAN+rVV10 by our DFT code.", "cubic_cell_side_angstrom": 14.752, "positions_angstrom": {"Ge": [[6.46, 2.83, 3.46], [14.13, 12.93, 0.53], [13.32, 8.86, 1.33], [10.32, 14.46, 6.29], [13.1, 6.51, 8.93], [0.8, 6.64, 3.03], [14.46, 4.07, 11.53], [4.79, 1.54, 10.47], [10.3, 2.4, 9.04], [2.73, 13.01, 10.9], [9.81, 1.07, 4.32], [6.15, 10.44, 1.05], [4.42, 9.81, 4.69], [7.41, 2.85, 0.34], [9.13, 8.54, 0.74], [0.82, 9.31, 14.62], [2.13, 7.81, 11.21], [4.79, 5.04, 11.72], [4.46, 12.13, 2.53], [7.03, 1.38, 7.54], [2.28, 11.41, 7.39], [12.09, 1.06, 1.36], [0.46, 2.71, 2.66], [1.36, 14.32, 1.29], [10.42, 8.57, 8.48], [0.75, 11.61, 3.81], [10.34, 2.33, 13.07], [2.5, 12.07, 13.17], [10.86, 7.77, 6.16], [5.92, 9.75, 8.06], [6.73, 4.45, 9.05], [3.38, 4.61, 3.7], [7.77, 9.51, 4.51], [7.27, 6.84, 9.4], [10.5, 11.38, 6.43]], "Se": [[9.1, 0.09, 8.32], [14.04, 4.79, 2.69], [3.54, 9.34, 6.92], [3.2, 13.83, 14.59], [8.41, 3.68, 2.39], [12.74, 14.54, 14.22], [2.77, 10.21, 3.03], [2.04, 11.04, 9.76], [10.28, 14.6, 2.34], [9.45, 10.7, 8.45], [8.88, 12.64, 5.34], [11.59, 9.77, 5.11], [7.29, 4.78, 13.76], [2.2, 2.61, 4.26], [9.47, 7.27, 10.18], [12.62, 8.81, 9.35], [7.05, 2.39, 10.31], [1.2, 1.87, 0.57], [2.75, 5.97, 12.67], [12.19, 13.04, 6.63], [0.33, 11.03, 6.19], [14.24, 8.49, 3.59], [5.66, 11.78, 4.76], [2.17, 7.22, 1.21], [2.29, 6.38, 4.84], [13.57, 1.05, 3.25], [5.41, 4.35, 4.94], [11.55, 3.12, 0.29], [5.79, 8.16, 3.75], [0.1, 11.65, 13.35]], "Te": [[11.73, 1.2, 11.18], [3.83, 2.6, 12.57], [8.67, 10.7, 2.14], [8.22, 11.96, 11.93], [8.13, 3.84, 6.95], [9.03, 6.88, 4.43], [3.39, 9.73, 13.73], [0.66, 0.15, 6.74], [12.03, 4.52, 10.26], [12.87, 6.17, 6.34], [8.36, 0.82, 13.79], [5.05, 2.17, 1.34], [6.23, 12.26, 13.83], [3.2, 13.85, 7.07], [14.15, 14.13, 9.1], [10.74, 8.96, 13.47], [3.51, 4.93, 1.09], [10.46, 11.67, 13.49], [1.1, 0.31, 11.02], [0.77, 5.82, 9.61], [9.54, 4.71, 12.3], [13.86, 5.7, 13.64], [5.21, 13.71, 10.43], [14.44, 8.13, 12.5], [6.82, 7.41, 6.92], [12.21, 2.06, 7.01], [10.95, 3.34, 4.9], [4.13, 4.9, 8.83], [6.69, 7.97, 0.12], [10.72, 6.99, 2.16], [3.36, 2.3, 8.39], [7.17, 0.62, 4.66], [5.42, 8.36, 10.38], [12.5, 11.4, 1.84], [2.25, 13.95, 3.72]]}}, "density": {"method": "The volume that VASP's r²SCAN+rVV10 gave after the learned potential's quench.", "known_error": "It was about 4% under the measured density in 32 chalcogenide glasses and films.", "g_per_cm3": 4.85}, "thermal_conductivity": {"method": "Calculated by the harmonic theory of Allen and Feldman, in r²SCAN+rVV10 without spin, by our plane-wave PAW DFT code. That relaxed the cell's atoms again at its volume, to 0.003 eV/Å, and found its force constants by perturbation theory, at 300 eV and Γ. They were interpolated to 4×4×4 wavevectors, with the long-ranged forces of the Born charges. A mode's diffusivity sums its couplings to the others by the heat flux, and we gave that sum's delta function a Gaussian's standard deviation of 0.34 meV, which is four spacings of the lower half of the modes. The modes have Bose–Einstein statistics, and the structure is frozen at every temperature. Anharmonicity, the long free paths of sound waves, any electrons' heat and a film's interfaces are left out.", "known_error": "It usually reads low, and it failed its check on changes. For about 35 chalcogenide glasses and films at room temperature, it gave a median of about 0.75 of the measured value, and 0.6 to 1.15 for eight in ten. Most bulk selenides read about 0.7, as did Ge₂Sb₂Te₅, the best-measured film, while one laboratory's films and two Te-rich glasses mostly read high. It followed the changes among bulk Ge–Ga–Se glasses, but among like tellurides it did worse than assuming none. Other temperatures are unchecked, and many such glasses soften or crystallise below 600 K.", "at_300_k_w_per_m_k": 0.134, "along_x_y_and_z_at_300_k_w_per_m_k": [0.124, 0.143, 0.134], "by_temperature_w_per_m_k": {"100 K": 0.123, "150 K": 0.129, "200 K": 0.132, "250 K": 0.133, "300 K": 0.134, "400 K": 0.134, "500 K": 0.135, "600 K": 0.135}}, "dielectric_response": {"method": "Perturbation theory in r²SCAN+rVV10 by our DFT code, on one shifted k-point, with the ions' part from the harmonic modes at Γ. One soft mode can dominate that part in a cell.", "known_error": "These weren't checked against measurements, and defect levels in a quenched cell's gap can inflate them. In 99 chalcogenide cells the electronic constant was a median 6% above that of a method in VASP, and the static one 9%.", "electronic_dielectric_constant": 10.4, "static_dielectric_constant": 18.2, "mean_born_charges_e": {"Ge": 2.15, "Se": -1.68, "Te": -0.71}}, "run_times": ["r²SCAN+rVV10 relaxation, perturbation theory with a field and Allen–Feldman sums in our DFT code (100 atoms): 1,346 s on 16 vCPUs (AMD EPYC)."]}